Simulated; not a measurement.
{"step": "Al(CH3CH(CH2)CH3)3* + Ti(N(CH3)2)2Cl2* → Al(CH3CH(CH2)CH3)3Cl* + Ti(N(CH3)2)2Cl*", "abbreviations": {"CH3CH(CH2)CH3": "isobutyl, C4H9"}, "face": "Al₃Ti(110)", "about": "Part of a network of reactions for the thermal atomic layer deposition of Al3Ti on itself. The slab was cut from the crystal at rev-vdW-DF2's lattice (a = 3.833, c = 8.610 Å), and is 8.1 Å thick, with its lowest 57% of atoms held and Al outermost. In rev-vdW-DF2 it had the lowest surface energy of 23 endings of 9 low-index faces that aren't polar, each in its smallest cell, at chemical potentials midway between those of the film's equilibria with its two neighbouring solids. In rev-vdW-DF2's tests of this slab with Cl, CO and an adatom, a finer k-mesh than the energies' moved an energy of adsorption by up to 0.03 eV (1.9%), a wider cell (where the site was the same) by 0.007 eV (0.5%), and more held layers by 0.07 eV (4.5%), where the percentages are of those energies' mean size.", "method": "Plane-wave PAW DFT in our DFT code. rev-vdW-DF2 made the structures and vibrations, from starts that learned potentials proposed, and r²SCAN+rVV10, optB88-vdW and RPBE are single points on those structures. optB88-vdW is close kin to rev-vdW-DF2, so their agreement shows little, and RPBE has no dispersion, so it binds large fragments too weakly. A star marks what is adsorbed. Each fragment is alone in its cell on a clean face, where a film that grows is crowded and rough. Energies are electronic, with no zero-point energy unless they say so. The slab is Al88Ti24, with its lowest 64 atoms held, in a cell of 1.87 nm² by 30 Å, with a dipole correction. Its k-mesh is 2×2 shifted for structures and 2×2 shifted for energies, which are extrapolated from a Gaussian smearing of 0.2 eV. Each energy had a search for lower electronic states. rev-vdW-DF2's also tested for a magnet, and the other methods have spin only where it found one. Wavenumbers are with the slab held still, so by the reduced mass the stretch of a bond to one of its atoms is too low, by up to about half where that atom is much the lighter. Reactants and products are each at their lowest found, and apart, from runs that aren't among those timed here. For a metal complex that any cycle doses, a whole silane, H2, O2, O3 and N2O, that is only among the forms in which it lands from the gas. Atoms count as bonded within 1.22 times the sum of their covalent radii plus 0.1 Å, and hollows of different stacking aren't told apart.", "search": "The learned potential PET-MAD began 36 scans and 80 guesses with the bonds half made, and refined the lowest, which it also tried at 24 other places. Another learned potential climbed from 32 copies of the lowest tops. DFT tried 2 of the lowest paths, and a lower one may exist. Moves between sites and conformers are taken to be faster than the step. One calculator jumped between all these structures, which is the likely cause of any warning on its trajectory's energy.", "known_errors": ["Against 15 barriers of small molecules on Ru, Rh, Ir and NiAl, derived from measurements (three are those of functionals that match molecular beams, one of them RPBE), the mean absolute error was 0.41 eV (46% of the mean size) in rev-vdW-DF2, 0.50 (55%) in r²SCAN+rVV10, 0.35 (39%) in optB88-vdW and 0.16 (18%) in RPBE. On average rev-vdW-DF2 put the 7 from the gas 0.56 eV (77%) too low, the 5 splittings on the surface 0.29 eV (31%) too low and the 3 recombinations 0.28 eV (22%) too high. In rev-vdW-DF2, 29 differences between them of over 0.2 eV (0.87 on average) were 58% off, and 86% had the right sign. So rev-vdW-DF2 missed our pass mark (0.2 eV and 25%, with differences under 50% off and 85% right in sign). RPBE met it. Trends between faces are barely tested. No measured case had a halogen, a precursor or a large ligand, or was on Mo or a silicide.", "In all 26 whole reactions that were checked against tabulated enthalpies (of metal halides, carbonyls and RuO₄), all four methods put the way from the gaseous precursor to the film too far uphill, by a mean 1.6 to 1.9 eV a molecule (47% to 57% of the mean size). Their spread doesn't show this error, and how it's shared among the steps is unknown.", "A random 162 steps were searched again on PET-MAD alone, about three times as hard and from another seed. In rev-vdW-DF2 its top was over 0.1 eV lower (about 14% of a typical barrier) in 24, and that much higher in 11. Only 10 of the lower ones were converged saddles that lead to the products, and those were at most 0.5 eV lower.", "As a test of the program alone, VASP made r²SCAN+rVV10 single points on the same structures for 1099 steps of smaller fragments without spin. Its barriers differed from our DFT code's by a mean 0.004 eV (0.6% of their mean size), and by at most 0.03."], "outcome": "The top is a saddle that was converged on DFT's forces, with a negative curvature along its mode. DFT relaxations from its two sides gave the structures before and after it. Those could stop at 0.05 eV/Å, so either may be a shelf and no true minimum.", "top_above_the_reactants_eV": {"rev-vdW-DF2": 0.59, "r²SCAN+rVV10": 0.67, "optB88-vdW": 0.41, "RPBE": 0.14, "range": "0.53 eV, 117% of their mean size (0.26 eV without RPBE)"}, "reaction_energy_eV": {"rev-vdW-DF2": 0.07, "r²SCAN+rVV10": 0.11, "optB88-vdW": -0.05, "RPBE": -0.46, "range": "0.57 eV, 330% of their mean size (0.16 eV without RPBE)", "signs": "differ"}, "rates": {"about": "By transition-state theory, at kT/h over the highest in free energy of the top and the two sides, with no tunnelling, diffusion or count of equivalent paths. Where two fragments meet, a constant is per site, and is to be multiplied by both coverages. The adsorbate's atoms vibrate harmonically on a rigid slab, with imaginary modes and those under 50 cm⁻¹ raised to that, which understates the entropy of what is loosely bound.", "°C": [200, 300, 400], "forward": {"rev-vdW-DF2_zero_point_change_to_the_top_eV": -0.07, "rev-vdW-DF2_prefactor_over_the_top_at_300_°C_per_s": "2.8e+14", "log10_rate_constant_per_s": {"rev-vdW-DF2": [8.8, 9.9, 10.6], "r²SCAN+rVV10": [8.0, 9.2, 10.1], "optB88-vdW": [10.8, 11.5, 12.0], "RPBE": [13.0, 13.1, 13.1], "range": [5.0, 3.9, 3.0], "range_without_RPBE": [2.8, 2.3, 1.9]}}, "backward": {"rev-vdW-DF2_zero_point_change_to_the_top_eV": 0.01, "rev-vdW-DF2_prefactor_over_the_top_at_300_°C_per_s": "4.4e+12", "log10_rate_constant_per_s": {"rev-vdW-DF2": [7.0, 8.0, 8.7], "r²SCAN+rVV10": [6.6, 7.7, 8.5], "optB88-vdW": [7.7, 8.5, 9.2], "RPBE": [5.5, 6.5, 7.3], "range": [2.2, 2.0, 1.9], "range_without_RPBE": [1.1, 0.8, 0.7]}}}, "in_rev-vdW-DF2": {"apart": {"Al(CH3CH(CH2)CH3)3*": "Al to 2 Al; C to 1 Al", "Ti(N(CH3)2)2Cl2*": "Ti to 4 Al and 1 Ti; N to 1 Al (×2); Cl to 1 Al (×2)", "Al(CH3CH(CH2)CH3)3Cl*": "Cl to 1 Al", "Ti(N(CH3)2)2Cl*": "Ti to 4 Al and 1 Ti; N to 1 Al (×2)"}, "along_the_path": {"before": {"eV_against_the_top_on_the_structures_mesh": -0.05, "parting_Ti41–Cl61_Å": 2.67, "forming_Al1–Cl61_Å": 4.26, "bonded": "Ti to 4 Al and 1 Ti; N to 1 Al; Cl to 1 Al (×2)"}, "top": {"eV_against_the_top_on_the_structures_mesh": 0.0, "parting_Ti41–Cl61_Å": 2.96, "forming_Al1–Cl61_Å": 3.17, "bonded": "Ti to 4 Al and 1 Ti; N to 1 Al; Cl to 1 Al (×2)"}, "after": {"eV_against_the_top_on_the_structures_mesh": -0.11, "parting_Ti41–Cl61_Å": 3.65, "forming_Al1–Cl61_Å": 2.53, "bonded": "Ti to 4 Al and 1 Ti; N to 1 Al; Cl to 1 Al (×2)"}}, "at_the_top": {"bonds_to_the_slab_Å": {"Ti41–Al(s)": [2.92, 3.04, 3.1, 3.15], "Ti41–Ti(s)": [2.94], "N46–Al(s)": [1.99], "Cl60–Al(s)": [2.46], "Cl61–Al(s)": [2.28]}, "own_bonds_Å": {"Al1–C2": 2.0, "C2–C5": 1.54, "C5–C7": 1.53, "C5–C11": 1.53, "Al1–C15": 1.99, "C15–C18": 1.54, "C18–C20": 1.53, "C18–C24": 1.53, "Al1–C28": 1.98, "C28–C31": 1.54, "C31–C33": 1.53, "C31–C37": 1.53, "Ti41–N46": 2.17, "C42–N46": 1.48, "N46–C47": 1.48, "Ti41–C51": 2.67, "Ti41–N55": 1.9, "C51–N55": 1.46, "N55–C56": 1.45, "Ti41–Cl60": 2.4, "Ti41–Cl61": 2.96}, "bader_charge_e": -1.39, "bader_charges_e": {"Al1": 2.22, "C2": -0.66, "C5": 0.09, "C7": 0.02, "C11": 0.02, "C15": -0.67, "C18": 0.09, "C20": 0.01, "C24": 0.03, "C28": -0.68, "C31": 0.09, "C33": 0.02, "C37": 0.02, "Ti41": 1.44, "C42": 0.29, "N46": -1.34, "C47": 0.29, "C51": 0.3, "N55": -1.09, "C56": 0.33, "Cl60": -0.75, "Cl61": -0.82}, "work_function_eV": {"clean": 4.31, "with_it": 3.98}, "d_band_centre_of_the_bonded_atoms_when_clean_eV": 1.23, "largest_move_of_a_slab_atom_Å": 0.15, "wavenumbers_cm-1": "53i 23 26 30 38 43 50 55 59 61 64 66 70 76 81 83 88 110 116 120 130 132 139 145 156 160 186 188 201 202 205 210 213 233 238 242 246 250 257 263 269 278 280 282 289 299 313 327 328 345 371 377 387 393 405 416 423 429 481 558 558 590 617 647 665 697 794 801 809 886 893 894 897 898 926 927 931 934 935 938 978 987 994 1009 1014 1032 1040 1042 1055 1068 1085 1093 1122 1127 1136 1140 1143 1145 1154 1157 1183 1184 1188 1194 1225 1289 1297 1299 1301 1306 1306 1340 1341 1342 1358 1358 1361 1373 1374 1375 1381 1384 1400 1401 1409 1414 1419 1421 1422 1425 1430 1431 1432 1433 1434 1435 1442 1444 1448 1448 1449 1452 1453 1457 2827 2844 2863 2869 2872 2874 2880 2882 2886 2892 2896 2906 2908 2911 2912 2913 2916 2920 2921 2922 2923 2928 2945 2952 2966 2970 2972 2972 2977 2979 2983 2985 2987 2990 2992 2993 2995 2998 3013", "structure_Å": "Al1 0.00 0.00 3.90; C2 0.00 -1.86 3.16; H3 -0.87 -1.97 2.47; H4 0.91 -2.04 2.54; C5 -0.10 -2.96 4.23; H6 0.81 -2.94 4.85; C7 -0.20 -4.36 3.60; H8 -0.22 -5.15 4.36; H9 0.64 -4.55 2.92; H10 -1.13 -4.44 3.00; C11 -1.30 -2.71 5.16; H12 -1.40 -3.51 5.91; H13 -2.24 -2.67 4.57; H14 -1.21 -1.75 5.70; C15 1.47 0.41 5.17; H16 1.71 1.49 5.13; H17 1.07 0.25 6.19; C18 2.76 -0.41 5.00; H19 2.50 -1.49 5.09; C20 3.39 -0.21 3.62; H21 4.29 -0.83 3.50; H22 3.69 0.84 3.48; H23 2.70 -0.47 2.80; C24 3.78 -0.10 6.10; H25 3.36 -0.27 7.10; H26 4.08 0.96 6.04; H27 4.69 -0.71 6.00; C28 -1.69 1.01 3.66; H29 -1.74 1.23 2.57; H30 -2.52 0.30 3.84; C31 -1.94 2.30 4.45; H32 -1.08 2.98 4.28; C33 -3.20 3.02 3.96; H34 -3.14 3.25 2.89; H35 -4.09 2.38 4.12; H36 -3.36 3.97 4.50; C37 -2.02 2.02 5.95; H38 -2.86 1.32 6.17; H39 -1.10 1.56 6.33; H40 -2.20 2.94 6.53; Ti41 1.63 5.37 1.73; C42 0.56 8.13 2.78; H43 -0.38 7.88 2.27; H44 0.48 7.79 3.83; H45 0.67 9.23 2.79; N46 1.72 7.50 2.11; C47 2.94 8.02 2.77; H48 3.00 9.12 2.64; H49 2.92 7.81 3.85; H50 3.84 7.57 2.34; C51 2.62 5.13 4.20; H52 2.37 4.19 4.72; H53 3.40 5.66 4.78; H54 1.71 5.76 4.20; N55 3.08 4.86 2.84; C56 4.22 3.96 2.85; H57 4.03 3.10 3.52; H58 4.41 3.55 1.84; H59 5.13 4.47 3.20; Cl60 -0.67 5.22 2.41; Cl61 1.19 2.51 2.38; Ti(s) 1.60 5.25 -1.20; Al(s) 4.01 6.07 -0.04; Al(s) -0.83 4.49 0.07; Al(s) 1.82 7.82 0.15; Al(s) 1.33 2.68 0.11"}}, "notes": ["Whatever has over nine atoms other than H is in a wider cell than the rest. Each energy is taken against its own cell's clean slab."], "run_times": ["a search for a fragment's poses with the learned potential PET-MAD (152 atoms): 2,064 s on 16 vCPUs (AMD EPYC).", "a search for a step's saddles with the learned potential PET-MAD (173 atoms): 6,877 s on 16 vCPUs (AMD EPYC).", "rev-vdW-DF2 search for a saddle and its ends in our DFT code, with the learned potential PET-MAD choosing the steps, 2 runs (173 atoms): 630 to 3,642 s each on 16 vCPUs (Intel Xeon).", "rev-vdW-DF2 relaxation of a slab in our DFT code (112 atoms): 39 s on 16 vCPUs (AMD EPYC).", "rev-vdW-DF2 single point on a slab in our DFT code, with a search for lower electronic states, 3 runs (112 to 173 atoms): 28 to 832 s each on 16 vCPUs (AMD EPYC, Intel Xeon).", "r²SCAN+rVV10 single point on a slab in our DFT code, with a search for lower electronic states, 2 runs (112 to 173 atoms): 76 to 477 s each on 16 vCPUs (AMD EPYC, Intel Xeon).", "optB88-vdW single point on a slab in our DFT code, with a search for lower electronic states, 2 runs (112 to 173 atoms): 32 to 62 s each on 16 vCPUs (AMD EPYC).", "RPBE single point on a slab in our DFT code, with a search for lower electronic states, 2 runs (112 to 173 atoms): 31 to 59 s each on 16 vCPUs (AMD EPYC, Intel Xeon).", "searches for saddles and their ends with a learned potential, and not DFT (173 atoms): 50 s on one shared H100.", "rev-vdW-DF2 force constants of an adsorbate by finite differences in our DFT code, 11 runs (173 atoms): 848 to 3,647 s each on 16 vCPUs (AMD EPYC, Intel Xeon)."]}